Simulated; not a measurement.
{"formula": "La2Au3Zn5", "space_group": "Ibam", "property": "electric field gradients and quadrupole couplings", "method": {"name": "r²SCAN", "program": "dft", "known_error": "These runs use's own PAW data, which differ from the ground state's."}, "notes": ["The gradients are for atoms at rest. Vzz is the tensor's principal value of largest size. A coupling is the size of eQVzz/h, for the isotope's tabulated quadrupole moment Q (Stone, IAEA, INDC(NDS)-0833, 2021). A site's number counts its element's sites in the structure's order.", "Spin–orbit coupling is left out, which can move the gradients at and beside Au. In our tests it moved some heavy elements' by next to nothing, and Bi's in Bi₂Se₃ by over half."], "caution": "Some of these results are doubtful; see the notes after them.", "structure": {"cell": {"a": 10.589, "b": 12.695, "c": 6.042}, "sites": [["La", "8j", 0.2299, 0.1266, 0], ["Au", "4a", 0, 0, 0.25], ["Au", "8j", 0.1566, 0.388, 0], ["Zn", "4b", 0.5, 0, 0.25], ["Zn", "8g", 0, 0.2814, 0.25], ["Zn", "8j", 0.1045, 0.8534, 0]], "relaxed_in": "r²SCAN", "starting_structure": "a calculated one from the Alexandria database"}, "values": {"sites": {"La": {"Vzz_1e21_V_per_m2": 5.02, "asymmetry": 0.06, "isotope": "139La", "quadrupole_coupling_size_MHz": 25.0, "highest_NQR_line_MHz": 5.36}, "Au1": {"Vzz_1e21_V_per_m2": 26.9, "asymmetry": 0.13, "Vzz_axis": "along a", "isotope": "197Au", "quadrupole_coupling_size_MHz": 356, "highest_NQR_line_MHz": 178}, "Au2": {"Vzz_1e21_V_per_m2": -9.92, "asymmetry": 0.69, "Vzz_axis": "towards a neighbouring Zn", "isotope": "197Au", "quadrupole_coupling_size_MHz": 131, "highest_NQR_line_MHz": 70.6}, "Zn1": {"Vzz_1e21_V_per_m2": -2.36, "asymmetry": 1.0, "isotope": "67Zn", "quadrupole_coupling_size_MHz": 6.96, "highest_NQR_line_MHz": 1.84}, "Zn2": {"Vzz_1e21_V_per_m2": -1.09, "asymmetry": 0.5, "isotope": "67Zn", "quadrupole_coupling_size_MHz": 3.21, "highest_NQR_line_MHz": 0.921}, "Zn3": {"Vzz_1e21_V_per_m2": 3.18, "asymmetry": 0.13, "isotope": "67Zn", "quadrupole_coupling_size_MHz": 9.38, "highest_NQR_line_MHz": 2.8}}}, "ground_state": {"method": "r²SCAN", "program": "dft", "energy_above_hull_meV_per_atom": 13, "magnetic_order": "none"}, "notes_on_the_results": {"notes": ["By Löwdin's projections in the DFT code, Au1's d orbitals hold 9.71 electrons, and dxy + dx²−y² − (dxz + dyz)/2 − dz² is +0.02, with z along the axis of Vzz; Au2's d orbitals hold 9.69 electrons, and dxy + dx²−y² − (dxz + dyz)/2 − dz² is −0.01, with z along the axis of Vzz. These counts move charge from anions to cations, so they compare only between sites with like neighbours, and to about 0.03 electron. A positive imbalance makes Vzz more positive, but uneven p orbitals, which aren't counted, often outweigh it.", "The gradient at Au1 and Au2 is less sure than the known error says. Those of linear gold(I) were 11 to 38% too small, and those of square-planar gold(III) up to 1.9 mm/s off, most of all where the measured one is near zero.", "At La, Zn1, Zn2 and Zn3, a coarser mesh of k-points may change the gradient by up to a quarter, or by 0.04 × 10²¹ V/m² where it is small.", "Where the asymmetry is near 1, Vzz's sign and axis say little."]}, "run_times": {"this_property": ["r²SCAN single point with electric field gradients (20 atoms, 540 k-points): 57 s on 16 vCPUs (Intel Xeon).", "r²SCAN single point with electric field gradients on a coarser k-mesh as a check (20 atoms, 256 k-points): 60 s on 4 vCPUs (Intel Xeon).", "r²SCAN single point (20 atoms, 256 k-points): 37 s on 16 vCPUs (AMD EPYC).", "Together these used 29 vCPU-minutes."]}}